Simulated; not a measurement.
{"formula": "LiNbSeS", "space_group": "P-3m1", "property": "effective masses", "method": {"name": "r²SCAN without spin–orbit coupling or phonons, as the bare bands' conductivity masses, averaged over each edge's carriers at 300 K", "program": "The DFT code and BoltzTraP2 26.3.1", "known_error": "In our tests against HSE06 with spin–orbit coupling, r²SCAN's mean masses were 8% off for the electrons of 12 semiconductors and 13% off for the holes of nine, which were mostly too light."}, "notes": ["A carrier's mass is the harmonic mean over directions.", "The distance to the next band is the least at one k-point, among the states within 0.1 eV of the edge.", "Coordinates of k are in the reciprocal axes of the conventional cell."], "structure": {"cell": {"a": 3.444, "c": 13.25}, "sites": [["Li", "1a", 0, 0, 0], ["Li", "1b", 0, 0, 0.5], ["Nb", "2c", 0, 0, 0.2397], ["Se", "2d", "1/3", "2/3", 0.3674], ["S", "2d", "1/3", "2/3", 0.1235]], "relaxed_in": "r²SCAN", "starting_structure": "a calculated one from the Open Quantum Materials Database"}, "values": {"electron_mass_mₑ": 0.65, "electron_masses_by_direction_mₑ": {"in the ab plane": 0.74, "along c": 0.52}, "electron_density_of_states_mass_mₑ": 2.1, "effective_density_of_conduction_states_at_300_K_per_cm3": 7.5e+19, "conduction_bottom_at": "near k = (0.18, 0.18, 0)", "distance_to_the_next_conduction_band_eV": 0.47, "hole_mass_mₑ": 0.63, "hole_masses_by_direction_mₑ": {"in the ab plane": 0.57, "along c": 0.77}, "hole_density_of_states_mass_mₑ": 0.62, "effective_density_of_valence_states_at_300_K_per_cm3": 1.2e+19, "valence_top_at": "Γ", "distance_to_the_next_valence_band_eV": 0.56}, "ground_state": {"method": "r²SCAN", "program": "dft", "energy_above_hull_meV_per_atom": 10, "magnetic_order": "none"}, "notes_on_the_results": {"notes": ["The remaining notes are on the crystal's structure and ground state.", "At its size, the gap in r²SCAN is typically 20 to 40% too narrow, by our tests, and can be under half the real one."]}, "run_times": {"this_property": ["r²SCAN single point with band energies, 3 runs (8 atoms, 225 k-points): from 5 s (bands at 1 k-point) to 18 s (bands at 173 k-points) on 4 vCPUs (Intel Xeon), summing to 36 s.", "r²SCAN single point with band energies, 3 runs (8 atoms, 225 k-points): from 9 s to 13 s (both of those: bands at 320 k-points) on 16 vCPUs (Intel Xeon), summing to 33 s.", "BoltzTraP2, band interpolation and Boltzmann transport (8 atoms, 4 bands, 464 irreducible k-points): 10 s on 4 vCPUs (Intel Xeon).", "Together these used 12 vCPU-minutes."]}}